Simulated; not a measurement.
{"formula": "Mn2Ni5As3", "space_group": "Cmc2_1", "property": "magnetic ground state among collinear orders", "method": {"name": "r²SCAN", "program": "dft", "known_error": "On metals of V to Ni other than oxides and halides in our tests, it told rightly whether a magnet has a net moment or is an antiferromagnet in 82 of 96, made strong magnets' net moments 14% too large on average, and gave moments to 13 of 22 that have no magnetic order. Its competing phases and elements may have used any of our builds. Put on one zero, their energies agreed within 0.13 meV per atom in nine of ten, but about one magnetic run in fifty ended in another state."}, "notes": ["The moments are spins alone, and a site's is that within a sphere whose radius is about 0.4 of its atom's shortest bond.", "A label such as Mn1 counts that element's sites, in the structure's order.", "Moments that are too large can reverse the polarisation's sign, as they do in iron.", "In our tests r²SCAN made most magnetic metals' net moments too large, a few by over half. A weak moment can be several times too large, and even a large one may not be real."], "caution": "Some of these results are doubtful; see the notes after them.", "values": {"magnetic_order": "ferromagnetic", "kind_of_order_is_decided_in_this_method": true, "net_moment_μB_per_formula_unit": 7.26, "magnetisation_T": 0.65, "site_moments_μB": {"Mn1": 3.79, "Mn2": 3.79, "Ni1": -0.24, "Ni3": 0.16, "Ni4": -0.14, "Ni5": -0.08, "As1": -0.07, "As3": -0.06}, "spin_polarisation_at_fermi_level_percent": -2, "list_of_orders": [{"order": "parallel spins", "energy_meV_per_magnetic_atom": 0}, {"order": "spins opposed in all of the Mn1–Mn1 pairs at 3.21 Å, all at 3.80 Å, half of the Mn2–Mn2 pairs at 4.68 Å, half of the Mn1–Mn2 pairs at 4.69 Å and none at 6.59 Å", "energy_meV_per_magnetic_atom": 16.6}, {"order": "spins opposed in none of the Mn1–Mn1 pairs at 3.21 Å, none at 3.80 Å, all of the Mn2–Mn2 pairs at 4.68 Å, none of the Mn1–Mn2 pairs at 4.69 Å and all at 6.59 Å", "energy_meV_per_magnetic_atom": 17.2}]}, "structure": {"cell": {"a": 3.799, "b": 21.946, "c": 6.214}, "sites": [["Mn", "4a", 0, 0.0187, 0], ["Mn", "4a", 0, 0.3169, 0.1285], ["Ni", "4a", 0, 0.1061, 0.3836], ["Ni", "4a", 0, 0.2022, -0.0315], ["Ni", "4a", 0, 0.2243, 0.391], ["Ni", "4a", 0, 0.3809, 0.5125], ["Ni", "4a", 0, 0.4446, 0.1617], ["As", "4a", 0, 0.1127, 0.7628], ["As", "4a", 0, 0.2876, 0.6935], ["As", "4a", 0, 0.4544, 0.7848]], "relaxed_in": "r²SCAN", "starting_structure": "a calculated one from the Alexandria database"}, "ground_state": {"method": "r²SCAN", "program": "dft", "energy_above_hull_meV_per_atom": 62}, "notes_on_the_results": {"notes": ["By their coarse meshes of k-points, the list's energies can be several meV off.", "The polarisation is averaged over about 0.1 eV, and is negative since it favours the minority spin.", "This is the lowest state found from 16 collinear starts. The list's distances and energies, per Mn, are from rougher runs with fewer k-points, on the structure relaxed from parallel spins. With the two compared states relaxed and with the full k-points, the best other state lies 6.1 meV per Mn higher. The list leaves out further states, from +19.0 up.", "The best other state, which lay at +16.6 meV per Mn in the rougher runs, has relaxed into a structure that differs from the ground state's by a strain of up to 1.5% and shifts of up to 0.13 Å. A start with parallel spins that is relaxed from there reaches no clearly lower form."]}}